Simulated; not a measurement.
{"formula": "MgPd5P", "space_group": "P4/mmm", "property": "dilute substitutional solute", "of": {"solute": "Si"}, "method": {"name": "r²SCAN supercell, relaxed in a fixed cell and corrected for its strain", "program": "dft", "known_error": "In pure non-magnetic metals, plain r²SCAN missed 22 measured heats of solution by 0.13 eV on average and up to 0.5, 32 changes of volume by 0.6 Å³ and up to 3.8, with transition metals' the worst, and 18 bindings with a vacancy by 0.07 eV and up to 0.2, and all three heats at saturation were 0.3 to 0.7 eV too high; no compound was checked."}, "notes": ["One atom of Si took the place of one of P or Mg or Pd in a supercell of 56 atoms that repeats every 10.4 Å, and the atoms were relaxed in the fixed cell. Each of four unlike sites was calculated.", "An element's sites are numbered in the order in which the structure lists them."], "structure": {"cell": {"a": 3.907, "c": 6.91}, "sites": [["Mg", "1a", 0, 0, 0], ["Pd", "1c", 0.5, 0.5, 0], ["Pd", "4i", 0, 0.5, 0.2962], ["P", "1d", 0.5, 0.5, 0.5]], "relaxed_in": "r²SCAN", "starting_structure": "a calculated one from the Materials Project"}, "values": {"replaces": "P", "heat_of_solution_from_its_element_eV": -2.22, "chemical_potential_of_the_replaced_atom_for_that_heat_from_its_element_eV": -2.25, "heat_of_solution_at_saturation_eV": -0.02, "change_of_volume_Å3_per_solute_atom": 1.5}, "ground_state": {"method": "r²SCAN", "program": "dft", "energy_above_hull_meV_per_atom": 0, "magnetic_order": "none"}, "notes_on_the_results": {"notes": ["Its heat of solution on P is −2.22 eV, counted from Si (space group Fd-3m), so dissolving it gives off heat. That is for the growth of the host that favours the solute most, with a chemical potential, counted from the element at 0 K, of −2.25 eV for P, in equilibrium with solid MgPd₅ from Alexandria. The heat would be −1.70 eV on Mg, −0.45 eV on Pd2 and −0.26 eV on Pd1, in the growth that favours each. So those differences needn't be site preferences. The Si prefers the site of P to that of Mg by 0.79 eV where the host is grown poorest in P, the site of P to that of Mg by 0.02 eV where it is poorest in Mg, and the site of P to that of Mg by 0.13 eV where it is poorest in Pd. At saturation the heat on P is −0.02 eV, with chemical potentials, counted from the elements at 0 K, of −2.09 eV for Si and −2.14 eV for P, in equilibrium with solid MgPd₅Si from Alexandria. That heat depends on how stable solid MgPd₅Si really is, for which only a predicted structure was used. With little or no cost even then, it may dissolve far beyond the dilute limit, or form a compound that isn't listed.", "With the Si on P, relaxing moves the nearest atoms: 8 Pd by 0.01 Å outwards. The Si stays on the site, and as nearest neighbours has 8 Pd at 2.42 Å. By the cell's stress and the host's bulk modulus, each atom of Si would swell the crystal by 1.5 Å³, or 10% of a mean atom's volume. This state has no moments, and no run started with one on the solute.", "On Mg the Si would change the volume by −4.1 Å³, and has 12 Pd at 2.59 to 2.82 Å. On Pd2 it would change the volume by −0.1 Å³, and has 7 Pd at 2.45 to 2.82 Å, 2 Mg at 2.84 Å and 2 P at 2.84 Å. On Pd1 it would change the volume by −2.3 Å³, and has 8 Pd at 2.71 Å and 4 Mg at 2.88 Å.", "No site between the atoms was calculated. Each cell was relaxed again after the Si had been pushed 0.3 Å off its place, so that no symmetry could hold it. That gained no more than 0.02 eV. A lower form may still have been missed. Zero-point motion and the entropy of vibrations are left out."]}, "run_times": {"this_property": ["Choice of a supercell: 2 s on 16 vCPUs (AMD EPYC).", "r²SCAN single point, 3 runs (7 atoms, 1,536 k-points): 18 to 22 s each on 4 vCPUs (AMD EPYC), summing to 58 s.", "r²SCAN single point, 8 runs (56 atoms): from 26 s (16 k-points, spin-polarised) to 2.6 min (192 k-points) on 16 vCPUs, summing to 8.4 min.", "r²SCAN relaxation in a fixed cell, 12 runs (56 atoms, 16 k-points): from 19 s (4 steps) to 93 s (5 steps) on 16 vCPUs, summing to 8.2 min.", "Together these used 4.5 vCPU-hours.", "Its runs, timed or not, include those on the perfect crystal, but not any shared ones behind its elements' energies and its competing phases."]}}